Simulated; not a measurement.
{"material": "amorphous As₂₀Ge₁₅Se₄₅Te₂₀", "nominal_atomic_percent": {"As": 20.0, "Ge": 15.0, "Se": 45.0, "Te": 20.0}, "how_its_cells_were_made": "A learned potential (a NEP) cooled 6 melts of about 100 atoms (starting temperature 1200 K) at 0.7 K/ps, under 0.3 GPa, and another, PET-MAD, annealed them. VASP, in r²SCAN+rVV10 without spin, then relaxed each glass's atoms and volume at 0 K. The melts were cooled under a load, which was chosen to bring six trial glasses near their measured densities. So fast a quench leaves more disorder than a real glass has, and the composition may really crystallise or unmix.", "cell": "Number 1 of 6. One cell's values scatter about the glass's.", "atoms_in_the_cell": {"As": 20, "Ge": 15, "Se": 45, "Te": 20}, "structure": {"method": "A learned potential's quench, last relaxed in r²SCAN+rVV10 by our DFT code.", "cubic_cell_side_angstrom": 14.625, "positions_angstrom": {"As": [[1.41, 8.01, 3.69], [9.35, 4.92, 0.83], [6.6, 0.63, 2.08], [6.57, 1.03, 13.18], [1.7, 2.5, 8.26], [3.22, 9.34, 4.78], [0.53, 7.56, 14.52], [7.59, 3.4, 4.25], [2.86, 11.32, 3.37], [10.38, 8.39, 5.17], [11.7, 4.39, 14.47], [11.07, 0.09, 7.98], [11.47, 2.05, 13.65], [4.43, 4.58, 5.01], [0.08, 12.65, 10.38], [2.11, 14.22, 6.77], [14.56, 4.04, 7.4], [3.24, 12.02, 7.12], [8.13, 12.83, 7.9], [6.9, 4.71, 7.9]], "Ge": [[3.89, 13.67, 10.23], [6.72, 11.12, 10.57], [13.43, 0.55, 7.4], [7.03, 4.87, 11.81], [11.21, 4.4, 7.62], [8.49, 8.38, 1.79], [1.6, 4.52, 2.71], [6.94, 8.25, 13.15], [11.06, 7.92, 8.66], [14.41, 12.9, 0.43], [12.51, 6.97, 11.92], [1.96, 10.65, 14.55], [9.12, 13.72, 11.06], [0.02, 1.92, 0.89], [13.36, 7.13, 5.92]], "Se": [[5.83, 9.0, 11.19], [3.01, 0.65, 11.81], [1.66, 10.28, 6.38], [0.02, 6.59, 10.94], [5.14, 7.28, 14.45], [1.84, 8.89, 12.99], [6.33, 11.2, 8.24], [11.28, 4.92, 12.14], [2.18, 3.93, 10.13], [9.57, 3.46, 2.82], [13.1, 3.01, 2.39], [4.66, 12.39, 4.56], [14.0, 5.22, 2.47], [8.06, 9.82, 14.53], [1.06, 6.68, 5.65], [12.88, 8.13, 13.96], [8.49, 6.59, 12.58], [13.74, 2.36, 5.89], [8.54, 14.2, 13.27], [10.4, 6.97, 1.58], [12.93, 3.87, 9.13], [7.53, 2.2, 0.44], [5.41, 12.7, 11.8], [8.24, 2.96, 11.6], [9.07, 11.32, 10.89], [2.96, 6.47, 2.58], [5.69, 5.45, 9.85], [0.23, 0.89, 9.31], [4.48, 0.05, 8.23], [13.86, 1.74, 13.28], [1.52, 12.72, 13.42], [2.4, 11.85, 9.62], [7.63, 14.6, 9.46], [9.79, 5.91, 8.75], [11.09, 8.63, 10.91], [5.22, 3.24, 6.85], [11.87, 5.32, 5.5], [13.37, 7.76, 8.19], [13.6, 10.71, 11.02], [2.08, 3.14, 0.82], [10.05, 9.58, 7.27], [0.09, 10.73, 1.42], [12.68, 8.89, 4.5], [5.5, 3.54, 3.05], [0.51, 14.51, 2.01]], "Te": [[2.21, 3.15, 4.88], [4.86, 14.47, 0.33], [6.52, 6.71, 2.18], [8.07, 13.05, 2.14], [4.15, 10.45, 1.27], [9.34, 14.06, 4.35], [7.16, 14.35, 6.0], [13.42, 11.57, 8.41], [0.75, 5.4, 13.06], [4.75, 4.95, 13.15], [4.31, 2.7, 10.87], [14.2, 13.22, 5.91], [11.88, 13.0, 14.47], [9.02, 10.12, 3.69], [3.48, 0.13, 4.56], [6.46, 6.94, 6.63], [8.17, 5.99, 4.68], [9.77, 2.31, 7.15], [11.24, 0.64, 1.24], [11.47, 0.14, 10.55]]}}, "density": {"method": "The volume that VASP's r²SCAN+rVV10 gave after the learned potential's quench.", "known_error": "It was about 4% under the measured density in 32 chalcogenide glasses and films.", "g_per_cm3": 4.62}, "thermal_conductivity": {"method": "Calculated by the harmonic theory of Allen and Feldman, in r²SCAN+rVV10 without spin, by our plane-wave PAW DFT code. That relaxed the cell's atoms again at its volume, to 0.003 eV/Å, and found its force constants by perturbation theory, at 300 eV and Γ. They were interpolated to 4×4×4 wavevectors, with the long-ranged forces of the Born charges. A mode's diffusivity sums its couplings to the others by the heat flux, and we gave that sum's delta function a Gaussian's standard deviation of 0.36 meV, which is four spacings of the lower half of the modes. The modes have Bose–Einstein statistics, and the structure is frozen at every temperature. Anharmonicity, the long free paths of sound waves, any electrons' heat and a film's interfaces are left out.", "known_error": "It usually reads low, and it failed its check on changes. For about 35 chalcogenide glasses and films at room temperature, it gave a median of about 0.75 of the measured value, and 0.6 to 1.15 for eight in ten. Most bulk selenides read about 0.7, as did Ge₂Sb₂Te₅, the best-measured film, while one laboratory's films and two Te-rich glasses mostly read high. It followed the changes among bulk Ge–Ga–Se glasses, but among like tellurides it did worse than assuming none. Other temperatures are unchecked, and many such glasses soften or crystallise below 600 K.", "at_300_k_w_per_m_k": 0.133, "along_x_y_and_z_at_300_k_w_per_m_k": [0.119, 0.143, 0.138], "by_temperature_w_per_m_k": {"100 K": 0.122, "150 K": 0.128, "200 K": 0.131, "250 K": 0.133, "300 K": 0.133, "400 K": 0.134, "500 K": 0.135, "600 K": 0.135}}, "dielectric_response": {"method": "Perturbation theory in r²SCAN+rVV10 by our DFT code, on one shifted k-point, with the ions' part from the harmonic modes at Γ. One soft mode can dominate that part in a cell.", "known_error": "These weren't checked against measurements, and defect levels in a quenched cell's gap can inflate them. In 99 chalcogenide cells the electronic constant was a median 6% above that of a method in VASP, and the static one 9%.", "electronic_dielectric_constant": 8.64, "static_dielectric_constant": 12.8, "mean_born_charges_e": {"As": 1.38, "Ge": 2.48, "Se": -1.35, "Te": -0.21}}, "run_times": ["r²SCAN+rVV10 relaxation, perturbation theory with a field and Allen–Feldman sums in our DFT code (100 atoms): 1,304 s on 16 vCPUs (AMD EPYC)."]}